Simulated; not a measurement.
{"formula": "WCrFe", "space_group": "Imma", "property": "magnetic moments under pressure", "method": {"name": "r²SCAN, from cells of slightly less and more volume with the shape and atoms relaxed, at 0 K", "program": "dft", "known_error": "In our tests of r²SCAN on three strongly magnetic metals, the net moment's fall with pressure was within 12% of the measured one in two of them, but three times too small in YFe₂, and in 29 crystals whose d ln m/d ln V was 1 or more, another meta-GGA found no magnetic order in half, and typically differed by a factor of two in the rest."}, "notes": ["The values leave out spin–orbit coupling.", "The remaining notes are on the crystal's structure and ground state.", "r²SCAN puts the magnetic metals Cr, Fe and Co too low in energy beside many of their compounds, so one that has been made can seem unstable, most of all where that element is among its competing phases.", "r²SCAN can give a metal moments that are too large, or that the real one lacks, and can choose the wrong order."], "caution": "The crystal's structure or ground state is in some doubt; see the notes after the results.", "values": {"log_moment_slope_with_log_volume": 3.97, "hydrostatic_bulk_modulus_GPa": 229}, "structure": {"cell": {"a": 4.624, "b": 4.886, "c": 6.758}, "sites": [["W", "4e", 0, 0.25, 0.6256], ["Cr", "4c", 0.25, 0.25, 0.25], ["Fe", "4a", 0, 0, 0]], "relaxed_in": "r²SCAN", "starting_structure": "a calculated one from the Alexandria database"}, "ground_state": {"method": "r²SCAN", "program": "dft", "energy_above_hull_meV_per_atom": 231, "magnetic_order": "antiferromagnetic", "kind_of_order_is_decided_in_this_method": false}, "notes_on_the_results": {"notes": ["With 2% less and more volume (steps of 0.02 in ln V), and the shape and atoms relaxed, in the same magnetic order, the pressure changes by +4.81 and −4.34 GPa, which is a bulk modulus of 229 GPa. Each 1% of volume changes a by 0.30%, b by 0.32% and c by 0.38%.", "The integral of the spin density's size, which is 1.08 μB per atom, changes by −7.94% when squeezed and by +7.95% when stretched, so d ln m/d ln V is 3.97.", "The remaining notes are on the crystal's structure and ground state.", "The magnetic order is undecided, since the lowest states are too close to rank with confidence.", "In its magnetic order, a distortion strains the crystal by up to 0.9%, which is averaged out in the structure that is given."]}, "run_times": {"this_property": ["r²SCAN relaxation in a fixed cell, 7 runs (6 atoms, 1,210 k-points, spin-polarised): from 30 s (1 step) to 59 s (3 steps) on 16 vCPUs (AMD EPYC), summing to 5.9 min."]}}